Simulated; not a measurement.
{"formula": "InSnCl3", "space_group": "R3c", "property": "spin–orbit splittings at the band edges", "method": {"name": "r²SCAN with spin–orbit coupling", "program": "dft", "known_error": "In our tests on 11 semiconductors with no atom heavier than tellurium, r²SCAN's split-off energies were typically 5% under the measured ones (in Carrier and Wei, arXiv:cond-mat/0403409), while its gaps are usually too narrow, and its spin splittings have had only one test against measurement (Sakano et al., arXiv:1205.3005)."}, "notes": ["The bands, and so the gap, were made self-consistent with spin–orbit coupling, with no atom moved.", "Coordinates of k are in the reciprocal axes of the conventional cell.", "The remaining notes are on the crystal's structure and ground state.", "The gap of a halide in r²SCAN+rVV10 is typically 25 to 35% too narrow, by our tests."], "caution": "The crystal's structure or ground state is in some doubt; see the notes after the results.", "values": {"r²SCAN_gap_without_the_coupling_eV": 3.26, "r²SCAN_gap_with_the_coupling_eV": 3.21, "valence_top_at": "near k = (0, 0.32, 0.6)", "conduction_bottom_at": "near k = (0, 0.58, 0.49)", "valence_spin_splitting_meV": 9, "conduction_spin_splitting_meV": 40}, "structure": {"cell": {"a": 8.131, "c": 15.473}, "sites": [["In", "6a", 0, 0, 0], ["Sn", "6a", 0, 0, 0.2543], ["Cl", "18b", 0.0949, 0.4057, 0.3153]], "relaxed_in": "r²SCAN+rVV10", "starting_structure": "a calculated one from the Alexandria database"}, "ground_state": {"method": "r²SCAN+rVV10", "program": "dft", "energy_above_hull_meV_per_atom": 56, "magnetic_order": "none"}, "notes_on_the_results": {"notes": ["Without the coupling, neither edge is a threefold level that lies clear of the other bands, so no split-off energy is given.", "Spins at the valence edge: the band's two branches lie 8.7 meV apart. The edge is a valley away from the k-points at which time reversal makes them meet, so it has no linear coefficient.", "Spins at the conduction edge: the band's two branches lie 40 meV apart. The edge is a valley away from the k-points at which time reversal makes them meet, so it has no linear coefficient. Of such points the band comes nearest to the edge at the zone-boundary point k = (0, 0.5, 1), 96 meV higher, near which its branches part by 2αk, with α of 0.14 eV Å roughly along [0 0 1], 0.07 along [1 0 0], and next to nothing at right angles to both.", "The remaining notes are on the crystal's structure and ground state.", "The crystal's relaxation moved far from the starting structure.", "Another structure of this formula, one from the Materials Project in space group Fmm2, lies 9 meV per atom below the crystal."]}, "run_times": {"this_property": ["r²SCAN single point, 2 runs (10 atoms): 4 s (50 k-points) and 10 s (175 k-points) on 4 vCPUs.", "r²SCAN single point with band energies, 3 runs (10 atoms, 50 k-points): from 8 s (bands at 15 k-points) to 15 s (bands at 38 k-points) on 4 vCPUs, summing to 35 s.", "r²SCAN+SOC single point with band energies (10 atoms, 50 k-points, with a search for the band edges over many further k-points): 48 s on 16 vCPUs (Intel Xeon).", "Together these used 16 vCPU-minutes."]}}